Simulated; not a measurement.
{"title": "SiBr₂ leaving (*Ge)SiBr₃, on Ge(111), with one H on each top Ge atom", "sort": "elimination of a divalent product", "process": "chemical etching, by neutral molecules or atoms in a vacuum, with no ions, light or solvent", "equation": "(*Ge)SiBr₃ → *GeBr + SiBr₂(g)", "notation": "A star marks an atom that is bound to the rest of the solid, a dot a dangling bond, and (g) one molecule or atom in the gas.", "surface": "Ge(111), with one H on each top Ge atom. In place of one H, a further Si atom with Br, Br and Br was bound to the surface.", "series": [{"series": "A surface atom hands back one end group and leaves with two (the surface: Ge(111), with one H on each top Ge atom; the site: 1; the atom's end groups: X₃; the atom's bonds to the solid: 1; the added atom: Si; the group that moves: X)", "what_changes": "the halogen X", "here": "Br"}], "method": {"slab": "The slab was cut from the bulk crystal, with 3 bilayers and an H-capped back. The lowest bilayer and its H are held. For this record DFT relaxed all but the 27 held atoms of the slab's 75 (Ge₅₄SiH₁₇Br₃), in a periodic cell of 12.00 by 12.00 Å at 120° (1.25 nm²) that is 27.5 Å high. The cell's sides and the held atoms' places were set beforehand, with our DFT code, another plane-wave PAW code.", "dft": "Plane-wave PAW DFT in VASP 6.6.1, with a cutoff of 500 eV, a 2×2 mesh of k-points shifted from Γ by 0.5 and 0.5 of a step, Gaussian smearing of 0.01 eV and a dipole correction. Each gas is one molecule in a box, at the same cutoff. The PAW datasets are VASP's Br_GW, Ge_GW, Ge_d, H_GW and Si, whose projectors are applied in real space on slabs. Of an element's two, the one with the d shell as valence is for its atoms in the bonds that the search named, those that leave, those bound to N, O or F before the step, and a gas's. Structures were converged on r²SCAN+rVV10's own forces, to 0.045 eV/Å unless a doubt says otherwise, by our optimiser, in which a learned potential only chooses the next point. Each energy is then a single point from a fresh start, with its total moment held at a whole number. Where a closed shell on a slab had orbitals that polarise easily, or a narrow gap, a start with opposed moments was tried too, and a triplet if that won, if the gap was narrow or, in r²SCAN+rVV10, if one atom had filled and empty levels close together. A molecule with a small gap was tried at other total moments. Other methods began from r²SCAN+rVV10's moments, and on a slab kept an open shell's total. The lowest state is given, and that search can miss a lower one. The values in HSE06-D3(BJ), rev-vdW-DF2 and RPBE are such single points on r²SCAN+rVV10's structures, and not those methods' own minima or saddles. RPBE has no dispersion term, so can put a state that dispersion binds, as it does a large adsorbed molecule, far too high. Short launches in RPBE start each run, seed its spins, and print the charges of r²SCAN+rVV10's orbitals, which they then hold still. Their energies and forces, of which VASP can warn, aren't used. HSE06's exact exchange is on VASP's coarser grid (PRECFOCK = Fast), which by an estimate puts about 1% of such cases off by 0.02 to 0.05 eV, or over 10% of a small value.", "search": "Paths were searched with the potential PET-MAD (PET-MAD-S 1.6, learned from r²SCAN without spin), with D3(BJ) added. From 3 choices of reacting atoms it relaxed 103 poses with the bonds half made, tried to climb from 9 of them to saddles, and drove the bonds from 10 other starts, and found 19 paths, repeats included. 5 of the lowest paths were then tried in DFT. The record gives the lowest, preferring those without side reactions. Each saddle has a negative curvature in DFT, and was followed down on both sides. A lower path, or another reaction altogether, may exist. Beside those counts, a second search from 29 new starts, with another learned potential, offered DFT two further paths. The lowest product was also sought by a second search, from new starts.", "clusters": "A value “on a cluster” is the slab's in HSE06-D3(BJ), plus the named method's less HSE06-D3(BJ)'s on H11Br3Ge5Si, which is cut from each structure around the reacting atoms, with H on its 10 cut bonds. A gas is its own cluster. Those runs are PySCF's, all-electron and scalar-relativistic (X2C), with density fitting and no counterpoise correction. The functionals are in x2c-TZVPPall with added diffuse functions, and the VV10 and rVV10 terms are evaluated on densities that were converged without them. Whatever the cluster leaves out, such as most of a molecule's binding by dispersion, stays the hybrid's. As a test of the cut, the change from r²SCAN+rVV10 to HSE06-D3(BJ) in the barrier differs by 0.07 eV between cluster and slab, or 4% of that value. In six steps of deposition, ωB97M-V's values on a cluster lay a mean 0.07 eV (6%) from its values on the whole slab in our DFT code, mostly binding more, and 0.19 eV (25%) for one adsorption.", "zero_point_terms": "They are harmonic, from the vibrations of 8 atoms at and around the reacting bonds, with all the others held. DFT's are from central differences of 0.03 Å, which soften the turning of an X–H, so that a free H₂'s or HF's reads up to about 200i cm⁻¹. "}, "known_errors": ["Against seven measured activation energies of eliminations from silanes, halodisilanes and germanes in the gas, r²SCAN+rVV10 with zero-point terms was off by 0.18 eV on average (8%), and missed our mark on the changes between like reactions (0.28 eV off, or about 100% of their mean size). On those molecules ωB97M-V (7%) and CCSD(T) (5%) met our marks. Taking SiF₂, SiCl₂, GeCl₂ or GeBr₂ out of a whole dimer on a perfect (100) terrace needed about twice the energy that their measured desorption temperatures imply (2.1 eV or 93% more, for an assumed prefactor of 10¹⁴ per second), which missed our mark, so a real face probably loses them by another route. These checks, and any counts of repeated searches, are from calculations in our DFT code, another code. The quickest 26 of 28 steps that were searched afresh in both codes had the same sort of outcome, though in one a search found only a part of the path. Their r²SCAN+rVV10 barriers and other energies differed by a mean 0.018 eV (under 2%), and by at most 0.05 eV but for two reaction energies (0.13 and 0.28 eV), whose searches probably found different products. The other 2 weren't compared.", "In a random 44 steps with a whole barrier, a harder search from another seed moved that by a mean 0.04 eV (3%), and lowered no highest saddle by over 0.05 eV, but in two it found only a barrier 0.3 or 0.5 eV (5 or 48%) higher. Of eight with a partial or stray path, it lowered one by 1.05 eV (75% of those barriers' mean). Of 11 with no barrier, it gave a saddle in one. ", "Energies are electronic ones, extrapolated to no smearing, with no zero-point, thermal or entropy terms and no spin–orbit coupling. They hold for this slab and coverage, and the slab's size wasn't varied for this case."], "doubts": ["Some of these results are doubtful; see the notes after them."], "reacting_bonds": {"mechanism_searched": "The reacting Si atom hands Br to the Ge atom below it, and leaves.", "site_and_mechanism": "directly", "bonds_to_form": ["Ge46–Br74"], "bonds_to_break": ["Si72–Br74", "Si72–Ge46"]}, "outcome": "Two saddles were found on the path. The step's largest rise is from the surface before the step to the products apart.", "values": [{"quantity": "barrier", "definition": "The energy of saddle 2 less that of the surface before the step. It's the path's largest rise from a minimum to a later saddle. The path itself starts 0.05 eV above the latter, and no barrier between those two was calculated. Each method takes its own largest such value, among the sound states that it calculated, so in RPBE and ωB97M-V on a cluster it's from the surface before the step to saddle 1.", "eV": {"r²SCAN+rVV10": 1.75, "HSE06-D3(BJ)": 1.79, "rev-vdW-DF2": 1.45, "RPBE": 1.47, "ωB97M-V on a cluster": 1.75}, "agreement": "The slab's 3 methods with dispersion span 0.34 eV, or 19% of r²SCAN+rVV10's value.", "zero_point_term_to_add_eV": {"r²SCAN+rVV10": -0.04}}, {"quantity": "reverse barrier", "definition": "The energy of saddle 2 less that of the path's end. It's the largest such rise on the way back from the path's end. Each method takes its own largest such value, among the sound states that it calculated, so in RPBE and ωB97M-V on a cluster it's from the path's end to saddle 1.", "eV": {"r²SCAN+rVV10": 0.23, "HSE06-D3(BJ)": 0.27, "rev-vdW-DF2": 0.21, "RPBE": 0.39, "ωB97M-V on a cluster": 0.26}, "agreement": "The slab's 3 methods with dispersion span 0.06 eV, or 26% of r²SCAN+rVV10's value.", "zero_point_term_to_add_eV": {"r²SCAN+rVV10": -0.01}}, {"quantity": "largest rise", "definition": "Each method's own largest rise from one state to a later one, between the reactants and the products, among the states that it calculated. In r²SCAN+rVV10 it's from the surface before the step to the products apart.", "eV": {"r²SCAN+rVV10": 2.04, "HSE06-D3(BJ)": 2.24, "rev-vdW-DF2": 1.77, "RPBE": 1.47, "ωB97M-V on a cluster": 1.98}, "agreement": "The slab's 3 methods with dispersion span 0.47 eV, or 23% of r²SCAN+rVV10's value.", "zero_point_term_to_add_eV": {"r²SCAN+rVV10": -0.05}}, {"quantity": "reaction energy", "definition": "The energy of the products apart less that of the surface before the step. It's negative where the step releases energy. The surface after was relaxed from this path's end, and may not be in its lowest form.", "eV": {"r²SCAN+rVV10": 2.04, "HSE06-D3(BJ)": 2.24, "rev-vdW-DF2": 1.77, "RPBE": 1.0, "ωB97M-V on a cluster": 1.98}, "agreement": "The slab's 3 methods with dispersion agree on the sign, and span 0.47 eV, or 23% of r²SCAN+rVV10's value. RPBE, without dispersion, has the same sign as r²SCAN+rVV10.", "zero_point_term_to_add_eV": {"r²SCAN+rVV10": -0.05}}, {"quantity": "reaction energy before anything leaves", "definition": "The energy of the path's end less that of the surface before the step.", "eV": {"r²SCAN+rVV10": 1.52, "HSE06-D3(BJ)": 1.52, "rev-vdW-DF2": 1.24, "RPBE": 1.08, "ωB97M-V on a cluster": 1.49}, "agreement": "The slab's 3 methods with dispersion agree on the sign, and span 0.28 eV, or 18% of r²SCAN+rVV10's value. RPBE, without dispersion, has the same sign as r²SCAN+rVV10.", "zero_point_term_to_add_eV": {"r²SCAN+rVV10": -0.03}}, {"quantity": "desorption energy of what leaves", "definition": "The energy of the products apart less that of the path's end. It includes the surface's relaxation afterwards, and no barrier to it was searched for.", "eV": {"r²SCAN+rVV10": 0.52, "HSE06-D3(BJ)": 0.72, "rev-vdW-DF2": 0.53, "RPBE": -0.08, "ωB97M-V on a cluster": 0.49}, "agreement": "The slab's 3 methods with dispersion agree on the sign, and span 0.20 eV, or 38% of r²SCAN+rVV10's value. RPBE, without dispersion, has the opposite sign to r²SCAN+rVV10.", "zero_point_term_to_add_eV": {"r²SCAN+rVV10": -0.02}}], "rate_constants": {"about": "log₁₀ of rates in s⁻¹ over one saddle at one site, by harmonic transition-state theory. Each takes its method's energies, and r²SCAN+rVV10's quantum vibrations of the atoms that the zero-point terms cover, with those under 50 cm⁻¹ raised to that. The spread is that of the methods with dispersion. It isn't the whole error, since tunnelling, other paths, anharmonic motion and the other atoms' entropy are left out. None is given where a barrier is too low for the theory, or from a molecule that the method binds by under 3kT. They haven't been checked against measurements, and aren't rates of growth or etching.", "tables": [{"of": "From the surface before the step over saddle 2. The products lie above this saddle, so the whole step can be far slower. In RPBE and ωB97M-V on a cluster another of the path's rises is larger, so there the step can be slower than this.", "rates": [{"celsius": 25, "log10_per_second": {"r²SCAN+rVV10": -15.9, "HSE06-D3(BJ)": -16.6, "rev-vdW-DF2": -10.9, "RPBE": -5.5, "ωB97M-V on a cluster": -13.9}, "spread_in_decades": 5.7}, {"celsius": 250, "log10_per_second": {"r²SCAN+rVV10": -3.3, "HSE06-D3(BJ)": -3.7, "rev-vdW-DF2": -0.4, "RPBE": 2.6, "ωB97M-V on a cluster": -2.1}, "spread_in_decades": 3.3}, {"celsius": 600, "log10_per_second": {"r²SCAN+rVV10": 3.4, "HSE06-D3(BJ)": 3.2, "rev-vdW-DF2": 5.2, "RPBE": 7.0, "ωB97M-V on a cluster": 4.1}, "spread_in_decades": 2.0}]}, {"of": "Backwards from the path's end over saddle 2. In ωB97M-V on a cluster another of the path's rises is larger, so there the step can be slower than this.", "rates": [{"celsius": 25, "log10_per_second": {"r²SCAN+rVV10": 8.7, "HSE06-D3(BJ)": 8.0, "rev-vdW-DF2": 8.9, "RPBE": null, "ωB97M-V on a cluster": 10.2}, "spread_in_decades": 2.2}, {"celsius": 250, "log10_per_second": {"r²SCAN+rVV10": 10.4, "HSE06-D3(BJ)": 10.0, "rev-vdW-DF2": 10.5, "RPBE": null, "ωB97M-V on a cluster": 11.2}, "spread_in_decades": 1.2}, {"celsius": 600, "log10_per_second": {"r²SCAN+rVV10": 11.2, "HSE06-D3(BJ)": 11.0, "rev-vdW-DF2": 11.3, "RPBE": null, "ωB97M-V on a cluster": 11.7}, "spread_in_decades": 0.7}]}]}, "notes": ["Where two minima follow each other on the path, the saddle between them wasn't located. They can differ in conformation or in bonding.", "A separate search over sites and conformers found no product of this equation alone that lies more than 0.05 eV below this path's.", "The first search's path had its top at +1.75 eV from the surface before the step in r²SCAN+rVV10, and a saddle at which none of the step's bonds was clearly changing. So the search was repeated from another seed. That gave a path whose saddles and end reach +1.75 eV, and whose reaction energy, with any further reactions, is +2.04 eV. It was less sound or not clearly better, so this record gives the first. The first's reaction energy is +2.04 eV."], "states": {"about": "All of these are r²SCAN+rVV10's, unless a key names another method. An atom's number is its place in the cell, and a bonded neighbour is any atom within about 1.3 times the sum of the covalent radii, which at a saddle can be a mere contact. Energies count from the surface before the step, with any arriving gas far away. An imaginary wavenumber is from DFT's curvature along a direction that the optimiser's model gave, so its size is roughly a lower limit. A slab's gap and edges are those of the whole thin slab at its k-points, surface states and underside included, so they aren't the material's own. Those points omit Γ, so they can overstate even the slab's gap, and serve only to compare states. Where a molecule has no bound empty level, its LUMO is a state of its box. The dipole is the whole cell's, and is positive where its positive end is on top. Bader's charges are left out where their basins were doubtful, and on a slab with covalent bonds between like atoms, where their signs can mislead. Hirshfeld's are on another scale, and are usually several times smaller. ", "in_order": [{"state": "the surface before the step", "is": "a minimum", "energy_eV": 0.0, "lengths_Å": {"Ge46–Br74": 3.82, "Si72–Br74": 2.22, "Si72–Ge46": 2.39}, "bonded_neighbours_Å": {"Ge46": "Si72 2.39, Ge39 2.45, Ge40 2.45, Ge37 2.45", "Si72": "Br75 2.22, Br73 2.22, Br74 2.22, Ge46 2.39", "Br74": "Si72 2.22"}, "hirshfeld_charges_e": {"Ge46": -0.01, "Si72": 0.21, "Br74": -0.05}, "gap_eV": {"r²SCAN+rVV10": 1.49, "HSE06-D3(BJ)": 1.82}, "band_edges_from_the_vacuum_eV": {"r²SCAN+rVV10": {"highest_filled": -4.95, "lowest_empty": -3.46}, "HSE06-D3(BJ)": {"highest_filled": -5.15, "lowest_empty": -3.33}}, "dipole_e_Å": -0.18}, {"state": "the path's start", "is": "a minimum", "energy_eV": 0.05, "lengths_Å": {"Ge46–Br74": 3.85, "Si72–Br74": 2.22, "Si72–Ge46": 2.41}}, {"state": "saddle 1", "is": "a saddle", "energy_eV": 1.73, "lengths_Å": {"Ge46–Br74": 2.65, "Si72–Br74": 2.49, "Si72–Ge46": 2.9}, "angles_deg": {"Si72–Br74–Ge46": 69, "Si72–Ge46–Br74": 53}, "bonded_neighbours_Å": {"Ge46": "Ge39 2.44, Ge40 2.46, Ge37 2.47, Br74 2.65, Si72 2.90", "Si72": "Br75 2.27, Br73 2.27, Br74 2.49, Ge46 2.90", "Br74": "Si72 2.49, Ge46 2.65"}, "hirshfeld_charges_e": {"Ge46": 0.08, "Si72": 0.15, "Br74": -0.03}, "gap_eV": {"r²SCAN+rVV10": 1.08, "HSE06-D3(BJ)": 1.43}, "dipole_e_Å": -0.5}, {"state": "intermediate 1", "is": "a minimum", "energy_eV": 1.58, "lengths_Å": {"Ge46–Br74": 2.44, "Si72–Br74": 2.68, "Si72–Ge46": 3.71}}, {"state": "intermediate 2", "is": "a minimum", "energy_eV": 1.59, "lengths_Å": {"Ge46–Br74": 2.41, "Si72–Br74": 2.81, "Si72–Ge46": 4.3}}, {"state": "saddle 2", "is": "a saddle", "energy_eV": 1.75, "lengths_Å": {"Ge46–Br74": 2.36, "Si72–Br74": 3.97, "Si72–Ge46": 5.55}, "angles_deg": {"Si72–Br74–Ge46": 120, "Si72–Ge46–Br74": 38}, "bonded_neighbours_Å": {"Ge46": "Br74 2.36, Ge39 2.43, Ge40 2.44, Ge37 2.45", "Si72": "Br73 2.25, Br75 2.26", "Br74": "Ge46 2.36"}, "hirshfeld_charges_e": {"Ge46": 0.08, "Si72": 0.23, "Br74": -0.12}, "gap_eV": {"r²SCAN+rVV10": 1.32, "HSE06-D3(BJ)": 1.76}, "dipole_e_Å": -0.34}, {"state": "the path's end", "is": "a minimum", "energy_eV": 1.52, "lengths_Å": {"Ge46–Br74": 2.34, "Si72–Br74": 4.86, "Si72–Ge46": 5.83}, "bonded_neighbours_Å": {"Ge46": "Br74 2.34, Ge39 2.44, Ge40 2.44, Ge37 2.44", "Si72": "H65 1.85, Br73 2.27, Br75 2.28", "Br74": "Ge46 2.34"}, "hirshfeld_charges_e": {"Ge46": 0.08, "Si72": 0.18, "Br74": -0.11}, "gap_eV": {"r²SCAN+rVV10": 1.45, "HSE06-D3(BJ)": 1.8}, "dipole_e_Å": -0.56, "other_bonds_since_the_reactants": "H65–Si72 formed"}, {"state": "the surface after the step", "is": "a minimum", "lengths_Å": {"Ge46–Br74": 2.36}, "bonded_neighbours_Å": {"Ge46": "Br74 2.36, Ge39 2.44, Ge40 2.44, Ge37 2.44", "Br74": "Ge46 2.36"}, "hirshfeld_charges_e": {"Ge46": 0.08, "Br74": -0.13}, "gap_eV": {"r²SCAN+rVV10": 1.49, "HSE06-D3(BJ)": 1.82}, "band_edges_from_the_vacuum_eV": {"r²SCAN+rVV10": {"highest_filled": -4.98, "lowest_empty": -3.49}, "HSE06-D3(BJ)": {"highest_filled": -5.16, "lowest_empty": -3.34}}, "dipole_e_Å": -0.21}, {"state": "the leaving gas", "is": "a molecule of SiBr₂", "bonded_neighbours_Å": {"Si72": "Br75 2.25, Br73 2.25"}, "hirshfeld_charges_e": {"Si72": 0.23}, "homo_lumo_gap_eV": {"r²SCAN+rVV10": 2.97, "HSE06-D3(BJ)": 3.72}}]}, "structures": {"about": "Positions in Å of the reacting groups and the atoms that hold them, with the vacuum along +z. The minima and saddles are r²SCAN+rVV10's. The slab is periodic in its plane, so two bonded atoms may be printed a cell apart.", "the path's start": "Ge37 2.00 8.09 14.11; Ge39 4.00 4.61 14.11; Ge40 6.01 8.09 14.11; Ge46 4.01 6.93 14.90; H65 6.09 3.40 16.38; Si72 4.01 6.93 17.32; Br73 5.80 7.94 18.16; Br74 2.24 7.97 18.15; Br75 4.00 4.87 18.15", "saddle 1": "Ge37 2.01 8.08 14.04; Ge39 4.02 4.55 14.09; Ge40 6.05 8.11 14.14; Ge46 4.03 6.88 14.81; H65 6.05 3.35 16.39; Si72 5.41 6.31 17.30; Br73 6.24 8.10 18.42; Br74 3.02 7.01 17.26; Br75 5.27 4.71 18.90", "saddle 2": "Ge37 1.99 8.09 14.08; Ge39 4.00 4.58 14.03; Ge40 6.03 8.09 14.05; Ge46 4.02 6.90 14.76; H65 6.02 3.53 16.39; Si72 5.90 3.64 18.84; Br73 5.28 5.16 20.38; Br74 4.13 6.75 17.11; Br75 4.02 2.41 18.60", "the path's end": "Ge37 1.98 8.10 14.05; Ge39 3.97 4.61 14.06; Ge40 6.02 8.10 14.05; Ge46 4.00 6.94 14.78; H65 6.11 3.34 16.36; Si72 6.39 2.78 18.10; Br73 7.10 4.84 18.76; Br74 4.01 6.91 17.12; Br75 4.16 2.84 18.56"}, "notes_on_the_results": {"doubts": ["At saddle 2 none of the step's own bonds is clearly forming or breaking: each is either well beyond a bond's length or little changed by the unstable mode, in which Si72 moves most. So it's either a very loose saddle or that of another motion on the way, such as a group's turning. Values that rest on it are this path's, and a better path may lie lower."]}, "run_times": ["relaxations with the learned potential PET-MAD and D3(BJ) (75 atoms): 55 s on 8 vCPUs (AMD EPYC).", "search for the step's paths with the learned potential PET-MAD and D3(BJ), 2 runs (75 atoms): 743 to 1,422 s each on 16 vCPUs (AMD EPYC).", "starts for a second search with the learned potential PET-MAD and D3(BJ), 2 runs (75 atoms): 105 to 257 s each on 8 vCPUs (AMD EPYC).", "searches for saddles and their ends with a learned potential, and not DFT, 2 runs (75 atoms): 5 to 11 s each on one shared H100.", "single points on a second search's paths with the learned potential PET-MAD and D3(BJ), 2 runs (75 atoms): 29 to 31 s each on 4 vCPUs (AMD EPYC, Intel Xeon).", "search for the lowest product with the learned potential PET-MAD and D3(BJ) (75 atoms): 84 s on 16 vCPUs (Intel Xeon).", "first guesses at the step's saddles with the learned potential PET-MAD and D3(BJ) (75 atoms): 118 s on 16 vCPUs (Intel Xeon).", "relaxations with a learned potential, and not DFT (72 atoms): 3 s on one shared H100.", "checks of the proposed structures with the learned potential PET-MAD and D3(BJ) (75 atoms): 17 s on 8 vCPUs (Intel Xeon).", "single points of a molecule or a capped cluster in HSE06-D3(BJ), ωB97M-V, r²SCAN+rVV10, in a triple-zeta basis, in PySCF, 5 runs (17 to 20 atoms): 123 to 283 s each on 16 vCPUs (AMD EPYC, Intel Xeon).", "single points of a molecule or a capped cluster in HSE06-D3(BJ), ωB97M-V, r²SCAN+rVV10, in a triple-zeta basis, in PySCF (3 atoms): 15 s on 8 vCPUs (Intel Xeon)."]}